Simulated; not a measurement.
{"formula": "Tb3ONSe2", "space_group": "C2/m", "property": "lattice thermal conductivity", "of": {"temperature_K": 300}, "method": {"name": "the phonons' Boltzmann equation with three-phonon, four-phonon and isotope scattering, and wave-like tunnelling between branches, on forces from r²SCAN", "program": "Our DFT code, phono3py 4.13 and FourPhonon 1.3, with our own scripts for the force constants", "known_error": "In our test of r²SCAN near 300 K on 44 crystals that are bonded in three dimensions, it lay typically 13% above single crystals' measured values and 50% above polycrystals', and one in ten was off by a factor of 2."}, "notes": ["The crystal is taken as perfectly ordered, and any mixing of its elements on one kind of site, as in a solid solution, would usually lower the conductivity, and greatly if their masses differ widely.", "The conductivity is a mean over directions, for the perfect lattice as it is at 0 K, whether or not that survives to this temperature.", "The force constants were fitted to the forces in 100 randomly displaced supercells, with Born charges found by perturbation theory in our DFT code with r²SCAN.", "The strongest bonds set the cubic forces' share, which says little of a loosely held atom.", "The carriers' medians are weighted by the heat that each mode carries, and that of the free path needn't be the product of the other two. These medians follow whichever modes still carry the heat, so more scattering can raise them.", "The carriers' speed along a direction is only its part that way, and the figures that name no direction are of the mean.", "Branches are counted from the lowest at each wavevector.", "The phonons' mesh has 630 wavevectors, and a listed mode's share of the heat is that of all its equivalent wavevectors together. The modes nearest Γ also stand for the longer waves that the mesh misses, so their shares, and those of the lowest frequencies, depend on the mesh.", "Tunnelling between branches is in the conductivity, and is left out of the shares of the heat and of the medians.", "The 4f levels of Tb, which scatter phonons and hold heat in a real crystal, are left out.", "An element's sites are numbered in the order in which the structure lists them.", "Wavevectors q are in the reciprocal axes of the conventional cell.", "Our tests of these vibrations against measurement had no crystal with a partly filled 4f shell in the core.", "The remaining notes are on the crystal's structure and ground state.", "Tb is calculated as trivalent, with its 4f electrons held in the core, so their moment and levels are left out. Its PAW file is pslibrary's, regenerated with an added f projector that was set by agreement with VASP.", "Tb's filled 4f level can really lie above the anions' bands, and narrow the gap greatly.", "The gap in r²SCAN is usually too narrow, unless a real 4f level lies inside it."], "structure": {"cell": {"a": 15.548, "b": 3.914, "c": 9.753, "beta": 98.17}, "sites": [["Tb", "4i", 0.0476, 0, 0.2586], ["Tb", "4i", 0.1943, 0, 0.675], ["Tb", "4i", 0.3926, 0, 0.0555], ["O", "4i", 0.4627, 0, 0.8623], ["N", "4i", 0.0952, 0, 0.811], ["Se", "4i", 0.2141, 0, 0.1497], ["Se", "4i", 0.3702, 0, 0.5289]], "relaxed_in": "r²SCAN", "starting_structure": "a calculated one from the Materials Project"}, "values": {"conductivity_W_per_m_K": 4.4, "conductivity_by_axis_W_per_m_K": {"a": 3.5, "b": 6.6, "c": 3.1}, "isotopically_pure_conductivity_W_per_m_K": 4.5, "conductivity_in_100_nm_grains_W_per_m_K": 3.0, "conductivity_by_axis_within_one_100_nm_grain_W_per_m_K": {"a": 2.3, "b": 4.8, "c": 2.0}, "frequency_below_which_heat_is_carried_in_100_nm_grains_cm-1": {"50%": 70, "90%": 165}, "percent_of_heat_by_the_lowest_three_branches_in_100_nm_grains": 45, "lattice_thermal_diffusivity_mm2_per_s": 2.5, "isochoric_heat_capacity_MJ_per_m3_K": 1.75, "heat_carriers": {"median_free_path_nm": 30, "median_speed_km_per_s": 2.1, "median_lifetime_ps": 14, "percent_of_heat_capacity_that_carries_half_the_heat": 1.7}, "heat_carriers_along_the_best_direction": {"median_speed_km_per_s": 1.4, "median_lifetime_ps": 12, "percent_of_heat_capacity_that_carries_half_the_heat": 2.3}, "heat_carriers_along_the_worst_direction": {"median_speed_km_per_s": 1.5, "median_lifetime_ps": 19, "percent_of_heat_capacity_that_carries_half_the_heat": 0.49}, "frequency_below_which_heat_is_carried_cm-1": {"50%": 51, "90%": 144}, "percent_of_heat_by_frequency_cm-1": {"0 to 20": 11, "20 to 40": 25, "40 to 60": 20, "60 to 80": 12, "80 to 100": 9, "100 to 120": 7, "120 to 140": 4, "140 to 160": 3, "160 to 180": 2, "180 to 200": 1, "over 200": 4}, "percent_of_heat_by_branch": {"1": 19, "2": 23, "3": 17, "4": 5, "5": 3, "6": 3, "7 to 42": 31}, "modes_that_carry_the_most_heat": [{"branch": 3, "at": "q = (0, 1/15, 0)", "equivalent_wavevectors": 2, "frequency_cm-1": 27, "speed_km_per_s": 4.7, "lifetime_ps": 68, "percent_of_heat": 2.7}, {"branch": 3, "at": "q = (0, 0, 1/7)", "equivalent_wavevectors": 2, "frequency_cm-1": 22, "speed_km_per_s": 4.5, "lifetime_ps": 85, "percent_of_heat": 2.5}, {"branch": 2, "at": "q = (0, 1/15, 1/7)", "equivalent_wavevectors": 4, "frequency_cm-1": 19, "speed_km_per_s": 2.5, "lifetime_ps": 120, "percent_of_heat": 2.4}, {"branch": 1, "at": "q = (0, 1/15, 0)", "equivalent_wavevectors": 2, "frequency_cm-1": 14, "speed_km_per_s": 2.4, "lifetime_ps": 190, "percent_of_heat": 2.0}, {"branch": 2, "at": "q = (1/3, 0, −1/7)", "equivalent_wavevectors": 2, "frequency_cm-1": 20, "speed_km_per_s": 2.4, "lifetime_ps": 160, "percent_of_heat": 1.8}, {"branch": 1, "at": "q = (0, 1/15, 1/7)", "equivalent_wavevectors": 4, "frequency_cm-1": 16, "speed_km_per_s": 2.2, "lifetime_ps": 93, "percent_of_heat": 1.4}, {"branch": 3, "at": "q = (1/3, 0, 0)", "equivalent_wavevectors": 2, "frequency_cm-1": 32, "speed_km_per_s": 4.2, "lifetime_ps": 32, "percent_of_heat": 1.4}, {"branch": 3, "at": "q = (1/3, 0, 1/7)", "equivalent_wavevectors": 2, "frequency_cm-1": 41, "speed_km_per_s": 4.2, "lifetime_ps": 43, "percent_of_heat": 1.3}], "heat_capacity_weighted_anharmonic_linewidth_percent_of_frequency": 1.1, "cubic_forces_at_classical_thermal_displacements_percent_of_harmonic": 15, "four_phonon_percent_of_heat_carrying_phonons_scattering": 12, "tunnelling_percent_of_conductivity": 3}, "ground_state": {"method": "r²SCAN", "program": "our DFT code", "energy_above_hull_meV_per_atom": 2, "magnetic_order_without_4f_moments": "none"}, "notes_on_the_results": {"notes": ["The conductivity would be 18% higher without four-phonon scattering, and 1% lower in the relaxation-time approximation.", "Our own correction for the longest sound waves, which phono3py's mesh samples poorly, gives 10% of the conductivity.", "The grains' walls are taken to scatter every phonon. The conductivity in grains includes 0.15 W/(m K) of tunnelling, which was calculated again with the walls' scattering added to the modes' widths. The values by axis within one grain include tunnelling.", "Tunnelling isn't calculated again for the mean values without four-phonon scattering and with one isotope of each element, but is held at 0.15 W/(m K).", "By the fitted force constants, the lowest optical mode at Γ is 59 cm⁻¹, moving the atoms mostly along a, with 87% of its kinetic energy on Se (86% on Se2) and 12% on Tb; and the lowest mode of the waves that double the cell, at q = (0, 0, 1/2), is 22 cm⁻¹, moving the atoms mostly along a, with 79% of its kinetic energy on Tb (31% on Tb1 and 27% on Tb3) and 16% on Se (14% on Se1). Under 40 cm⁻¹ the fit can be off by tens of cm⁻¹, and can hide a weak instability. A mode can be low because its atoms are heavy, so these shares needn't show which atom is held most loosely.", "A separate calculation of its harmonic spectrum, by frozen waves, found no imaginary mode at its own wavevectors."]}, "run_times": {"this_property": ["Drawing of randomly displaced supercells: 2 s on 4 vCPUs (AMD EPYC).", "Our DFT code, r²SCAN single point, 76 runs: from 10 s (56 atoms, 4 k-points) to 31 s (70 atoms, 2×2×2 k-mesh) on 16 vCPUs (AMD EPYC), summing to 20 min.", "Our DFT code, r²SCAN single point, 28 runs: from 23 s (70 atoms, 1 k-point) to 43 s (70 atoms, 2 k-points) on 4 vCPUs (AMD EPYC), summing to 15 min.", "Our DFT code, r²SCAN DFPT permittivity and Born charges with their ground state (14 atoms, 60 k-points, 768-point k-mesh for the field's response in a reduced basis): 12 min on 16 vCPUs (AMD EPYC).", "phono3py and FourPhonon, phonon Boltzmann transport with three-phonon scattering and randomly sampled four-phonon processes, after a fit of force constants to given forces (14 atoms, 630 three-phonon q-points): 8.3 min on 16 vCPUs (AMD EPYC).", "Together these used 12 vCPU-hours."]}}